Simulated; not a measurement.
{"formula": "La10Al5Br4", "space_group": "I4/mcm", "property": "Bader charges", "method": {"name": "r²SCAN+rVV10, with Bader's analysis of the density", "program": "our DFT code", "known_error": "In our tests on over 100 crystals, our DFT code's and VASP's mean charges of an element differed by 0.01 e in the median, and by about 0.3 e at most, in perchlorates, where our DFT code's match a calculation with all the electrons."}, "notes": ["Sites are numbered by element in the order of the structure's list, and are given only where an element's atoms differ by 0.05 e or more.", "A Bader charge is not an oxidation state: in a salt it's usually smaller, and in an alloy it also counts how the atoms share the space.", "Our own script averages the atoms' charges, and gives any maximum of the density on a bond between two like atoms of a non-metal or metalloid to those atoms.", "Electrons between the atoms, as in an electride, count as an atom's unless the density has a maximum there."], "caution": "The crystal's structure or ground state is in some doubt; see the notes after the results.", "structure": {"cell": {"a": 8.252, "c": 32.943}, "sites": [["La", "8f", 0, 0, 0.1531], ["La", "16l", 0.1695, 0.6695, 0.2029], ["La", "16l", 0.1713, 0.6713, 0.0714], ["Al", "4a", 0, 0, 0.25], ["Al", "16l", 0.1181, 0.6181, 0.3655], ["Br", "8f", 0, 0, 0.0558], ["Br", "8h", 0.3578, 0.8578, 0]], "relaxed_in": "r²SCAN+rVV10", "starting_structure": "a measured one from the Crystallography Open Database"}, "values": {"mean_charges_e": {"La": 1.09, "Al": -1.53, "Br": -0.81}, "charges_of_unlike_sites_e": {"La1": 0.93, "La2": 0.88, "La3": 1.38, "Al1": -1.87, "Al2": -1.44}, "mean_basin_volumes_Å3": {"La": 27.4, "Al": 32.8, "Br": 30.7}}, "ground_state": {"method": "r²SCAN+rVV10", "program": "our DFT code", "energy_above_hull_meV_per_atom": 0, "magnetic_order": "ferrimagnetic", "kind_of_order_is_decided_in_this_method": false}, "notes_on_the_results": {"notes": ["The remaining notes are on the crystal's structure and ground state.", "DFT often gives a metal weak moments that the real one lacks, so this one's may not be real."]}, "run_times": {"this_property": ["Our DFT code, r²SCAN+rVV10 single point with Bader charges, 2 runs (38 atoms, 72 k-points, spin-polarised): 3.2 to 3.5 min each on 16 vCPUs (AMD EPYC)."]}}